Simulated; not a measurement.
{"formula": "In2O3", "space_group": "Ia-3", "property": "relaxed structure and ground state", "method": {"name": "rev-vdW-DF2", "program": "VASP 6.6.1", "in_general": "The crystal is relaxed with density functional theory in VASP, a plane-wave PAW code, using rev-vdW-DF2, a nonlocal van der Waals functional, with spin. DFT starts from a learned potential's guess (PET-MAD or PET-OMat) where that lies near the starting structure, and from the starting structure too where the guess goes far. A few collinear magnetic orders are tried wherever a moment survives, and the relaxation keeps the starting symmetry unless such an order lowers it. All this is at 0 K, for perfectly ordered crystals, without zero-point energy, spin–orbit coupling or a Hubbard U. VASP gives the energies, forces and stresses, and our own optimiser moves the atoms and the cell, with the stress corrected for the finite cutoff."}, "values": {"volume_Å3_per_atom": 13.35, "density_g_per_cm3": 6.91, "formation_energy_eV_per_atom": -1.708, "band_gap_eV": 0.99, "least_direct_gap_eV": 0.99, "magnetic_order": "none"}, "structure": {"cell": {"a": 10.222}, "sites": [["In", "8a", 0, 0, 0], ["In", "24d", 0.2836, 0, 0.25], ["O", "48e", 0.0955, 0.1401, 0.632]], "relaxed_in": "rev-vdW-DF2", "starting_structure": "a measured one from the Crystallography Open Database", "before_relaxation": {"space_group": "Ia-3", "cell": {"a": 10.117}, "sites": [["In", "8a", 0, 0, 0], ["In", "24d", 0.2837, 0, 0.25], ["O", "48e", 0.0942, 0.1412, 0.6296]]}}, "measured": ["Measured at an unlisted temperature: a = 10.117 Å (Marezio, Acta Crystallographica, 1966; COD 2310009). The relaxed volume is 3.1% larger. In the measured cell, the relaxed fractional coordinates put every atom within 0.03 Å of its measured place."], "notes_on_the_results": {"notes": ["Relaxed In₂O₃: space group Ia-3, 40 atoms in the primitive cell, 13.35 Å³ per atom, 6.91 g/cm³", "Neighbours: In1 has 6 O at 2.20 Å [InO₆ octahedron, angles 81 to 99°]. In2 has 6 O (2 at 2.15, 2 at 2.22 and 2 at 2.24 Å). O has 4 In at 2.15 to 2.24 Å. The shortest In–In distance is 3.38 Å.", "Formation energy: −1.708 eV per atom, from tetragonal In (space group I4/mmm) and O₂ molecules.", "Magnetism: no moments survive from a start with parallel spins.", "Band gap (rev-vdW-DF2): 0.99 eV, direct, at Γ."]}, "run_times": {"this_calculation": ["The learned potential PET-MAD, first guess at the structure, which DFT may not use (40 atoms): 16 s on 4 vCPUs (Intel Xeon).", "VASP, rev-vdW-DF2 single point, 2 runs (40 atoms): 3.8 min (2×2×2 k-mesh, spin-polarised, light settings) and 5.6 min (32 k-points) on 32 vCPUs.", "The learned potential PET-OMat, finite-difference Hessian to precondition DFT's relaxation, 2 runs (40 atoms): 9 to 10 s each on 4 vCPUs (AMD EPYC).", "VASP, rev-vdW-DF2 relaxation, 2 runs (40 atoms, 3 steps): 5.5 min (2×2×2 k-mesh) and 6.8 min (3×3×3 k-mesh) on 32 vCPUs (Intel Xeon).", "VASP, rev-vdW-DF2 single point with band energies (40 atoms, 32 k-points, bands at 23 k-points): 13 min on 32 vCPUs (Intel Xeon).", "Together these used 18 vCPU-hours."]}}